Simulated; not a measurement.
{"series": "recombinative desorption, as the reaction changes (crystal: Ge; face: (001)-2×1; cover of the other sites: H; site: neighbouring atoms of two dimers in one row; strain: strained by +1.5% in its plane)", "what_changes": "the reaction", "about": "These values are gathered from the members' own records, and the series may have further members that aren't given here. A pair of members is compared in the methods that have both. The methods disagree on it if two put it in opposite orders, each by more than any stated margin, and it's otherwise too close to tell if one is within that margin. Signs are counted likewise. A percentage is null where the mean size is within the margin. Agreement between methods doesn't show that they're right.", "quantities": [{"quantity": "the largest rise on the whole way from the reactants to the products, any desorption included, in eV", "methods_and_checks": ["Plane-wave PAW DFT on slabs in the DFT code, with no zero-point terms. A learned potential proposed the structures, r²SCAN+rVV10 converged them, and any other method is a single point on those. This sort of step missed our check against measurements. Against 6 measured barriers to the desorption of H₂ from Si, Ge and diamond, and of HCl and HBr from Ge, with zero-point terms added and the lowest of our mechanisms for each, r²SCAN+rVV10 was off by 0.33 eV on average (15% of their mean size), and too high in 4. On the same structures the error was 0.34 eV (15%) in HSE06-D3(BJ), 0.43 eV (19%) in rev-vdW-DF2, 0.49 eV (21%) in RPBE. Of 8 differences over 0.3 eV between those cases, r²SCAN+rVV10 had the right sign in 8, and was off by 0.63 eV (39%) on average. Most of the references rest on desorption peaks with an assumed prefactor, and are uncertain by about 15%. The largest misses, on diamond, are each for one mechanism. RPBE has no dispersion term, so can put a state that dispersion binds, as it does a large adsorbed molecule, far too high. The methods' agreement is therefore also counted without it. A value “on a cluster” is a hybrid's on the slab, corrected to the named method on a cluster that is cut from it, and so isn't independent of that hybrid's."], "members": [{"member": "Cl* + H* → HCl(g), at neighbouring atoms of two dimers in one row (Ge–Cl and Ge–H)", "note": "No saddle was found.", "r²SCAN+rVV10": 2.36, "HSE06-D3(BJ)": 2.35, "rev-vdW-DF2": 1.92, "RPBE": 1.66, "ωB97M-V on a cluster": 2.46}, {"member": "H* + H* → H₂(g), at neighbouring atoms of two dimers in one row (Ge–H and Ge–H)", "r²SCAN+rVV10": 1.69, "HSE06-D3(BJ)": 1.76, "rev-vdW-DF2": 1.38, "RPBE": 1.44, "ωB97M-V on a cluster": 2.24}], "agreement": {"margin": 0.03, "all methods but RPBE and ωB97M-V on a cluster": {"on_each_member's_sign": {"agree": 2, "disagree": 0}, "on_each_pair's_order": {"agree": 1, "disagree": 0}}, "all methods": {"on_each_member's_sign": {"agree": 2, "disagree": 0}, "on_each_pair's_order": {"agree": 1, "disagree": 0}}, "HSE06-D3(BJ) against r²SCAN+rVV10": {"on_each_member's_sign": {"agree": 2, "disagree": 0}, "on_each_pair's_order": {"agree": 1, "disagree": 0}, "mean_difference": 0.03, "mean_absolute_difference_as_percent_of_the_mean_size": 2.0, "mean_absolute_difference_in_changes_between_members_as_percent_of_their_mean_size": 11.9}, "rev-vdW-DF2 against r²SCAN+rVV10": {"on_each_member's_sign": {"agree": 2, "disagree": 0}, "on_each_pair's_order": {"agree": 1, "disagree": 0}, "mean_difference": -0.375, "mean_absolute_difference_as_percent_of_the_mean_size": 18.5, "mean_absolute_difference_in_changes_between_members_as_percent_of_their_mean_size": 19.4}, "RPBE against r²SCAN+rVV10": {"on_each_member's_sign": {"agree": 2, "disagree": 0}, "on_each_pair's_order": {"agree": 1, "disagree": 0}, "mean_difference": -0.475, "mean_absolute_difference_as_percent_of_the_mean_size": 23.5, "mean_absolute_difference_in_changes_between_members_as_percent_of_their_mean_size": 67.2}, "ωB97M-V on a cluster against r²SCAN+rVV10": {"on_each_member's_sign": {"agree": 2, "disagree": 0}, "on_each_pair's_order": {"agree": 1, "disagree": 0}, "mean_difference": 0.325, "mean_absolute_difference_as_percent_of_the_mean_size": 16.0, "mean_absolute_difference_in_changes_between_members_as_percent_of_their_mean_size": 67.2}}}, {"quantity": "the reaction energy, in eV", "methods_and_checks": ["Plane-wave PAW DFT on slabs in the DFT code, with no zero-point terms. A learned potential proposed the structures, r²SCAN+rVV10 converged them, and any other method is a single point on those. This sort of step missed our check against measurements. Against 6 measured barriers to the desorption of H₂ from Si, Ge and diamond, and of HCl and HBr from Ge, with zero-point terms added and the lowest of our mechanisms for each, r²SCAN+rVV10 was off by 0.33 eV on average (15% of their mean size), and too high in 4. On the same structures the error was 0.34 eV (15%) in HSE06-D3(BJ), 0.43 eV (19%) in rev-vdW-DF2, 0.49 eV (21%) in RPBE. Of 8 differences over 0.3 eV between those cases, r²SCAN+rVV10 had the right sign in 8, and was off by 0.63 eV (39%) on average. Most of the references rest on desorption peaks with an assumed prefactor, and are uncertain by about 15%. The largest misses, on diamond, are each for one mechanism. RPBE has no dispersion term, so can put a state that dispersion binds, as it does a large adsorbed molecule, far too high. The methods' agreement is therefore also counted without it. A value “on a cluster” is a hybrid's on the slab, corrected to the named method on a cluster that is cut from it, and so isn't independent of that hybrid's."], "members": [{"member": "Cl* + H* → HCl(g), at neighbouring atoms of two dimers in one row (Ge–Cl and Ge–H)", "r²SCAN+rVV10": 2.36, "HSE06-D3(BJ)": 2.35, "rev-vdW-DF2": 1.92, "RPBE": 1.66, "ωB97M-V on a cluster": 2.46}, {"member": "H* + H* → H₂(g), at neighbouring atoms of two dimers in one row (Ge–H and Ge–H)", "r²SCAN+rVV10": 1.63, "HSE06-D3(BJ)": 1.68, "rev-vdW-DF2": 1.37, "RPBE": 1.26}], "agreement": {"margin": 0.03, "all methods but RPBE and ωB97M-V on a cluster": {"on_each_member's_sign": {"agree": 2, "disagree": 0}, "on_each_pair's_order": {"agree": 1, "disagree": 0}}, "all methods": {"on_each_member's_sign": {"agree": 2, "disagree": 0}, "on_each_pair's_order": {"agree": 1, "disagree": 0}}, "HSE06-D3(BJ) against r²SCAN+rVV10": {"on_each_member's_sign": {"agree": 2, "disagree": 0}, "on_each_pair's_order": {"agree": 1, "disagree": 0}, "mean_difference": 0.02, "mean_absolute_difference_as_percent_of_the_mean_size": 1.5, "mean_absolute_difference_in_changes_between_members_as_percent_of_their_mean_size": 8.2}, "rev-vdW-DF2 against r²SCAN+rVV10": {"on_each_member's_sign": {"agree": 2, "disagree": 0}, "on_each_pair's_order": {"agree": 1, "disagree": 0}, "mean_difference": -0.35, "mean_absolute_difference_as_percent_of_the_mean_size": 17.5, "mean_absolute_difference_in_changes_between_members_as_percent_of_their_mean_size": 24.7}, "RPBE against r²SCAN+rVV10": {"on_each_member's_sign": {"agree": 2, "disagree": 0}, "on_each_pair's_order": {"agree": 1, "disagree": 0}, "mean_difference": -0.535, "mean_absolute_difference_as_percent_of_the_mean_size": 26.8, "mean_absolute_difference_in_changes_between_members_as_percent_of_their_mean_size": 45.2}}}]}